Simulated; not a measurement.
{"formula": "BaZnBi2", "space_group": "P4/nmm", "property": "relaxed structure and formation energy", "method": {"name": "r²SCAN+rVV10", "program": "dft"}, "notes": ["A learned potential took the relaxation's first steps, and DFT finished it. No distortion of lower symmetry was looked for, except any that an order of spins or orbitals brings, so the crystal may be unstable against one.", "The hull is built from a list of measured and predicted phases of these elements, in the same method. Most of those were relaxed by a learned potential and then loosely by DFT, which in a few left the potential's cell as it was.", "Without spin–orbit coupling, which lowers free atoms of Tl, Pb, Bi and Po, the cohesive energy is too high.", "A label such as Bi1 counts that element's sites, in the structure's order.", "The formation energy is relative to bcc Ba, hcp Zn and rhombohedral Bi."], "values": {"formation_energy_eV_per_atom": -0.621, "energy_above_hull_meV_per_atom": 3, "cohesive_energy_eV_per_atom": 2.87, "band_gap_eV": 0.0, "states_at_fermi_level_per_eV_per_atom": null, "unenhanced_sommerfeld_coefficient_mJ_per_K2_per_mol_of_atoms": null, "density_g_per_cm3": 8.14, "volume_Å3_per_atom": 31.65, "magnetic_order": "none", "formation_energy_with_spin_orbit_eV_per_atom": -0.613, "band_gap_with_spin_orbit_eV": 0.0, "states_at_fermi_level_with_spin_orbit_per_eV_per_atom": null, "dimensions_of_bonding": 3, "is_polar": false, "nearest_neighbours_Å": {"Zn–Bi": 2.84, "Bi–Bi": 3.26, "Ba–Bi": 3.56}, "neighbours": {"Ba": "8 Bi (4 at 3.56 and 4 at 3.68 Å) and 4 Zn at 3.85 Å", "Zn": "4 Bi at 2.84 Å, 4 Zn at 3.26 Å and 4 Ba at 3.85 Å", "Bi1": "4 Bi at 3.26 Å and 4 Ba at 3.68 Å", "Bi2": "4 Zn at 2.84 Å and 4 Ba at 3.56 Å"}, "lowest_mixture_of_other_formulas": [{"formula": "BaBi2", "space_group": "P2_1/m", "share_of_atoms": 0.692, "formation_energy_eV_per_atom": -0.817, "structure_is_by_analogy": true}, {"formula": "BaZn13", "space_group": "Fm-3c", "share_of_atoms": 0.269, "formation_energy_eV_per_atom": -0.219, "structure_is_from": "the Materials Project"}, {"formula": "Bi", "share_of_atoms": 0.038}], "energy_above_that_mixture_meV_per_atom": 3}, "measured": ["Measured on BaZnBi2 (I4/mmm): band gap 0 eV (a metal, no gap).", "Measured on BaZnBi2 (SrZnBi2 type, I4/mmm): density 7.98 g/cm³ (single crystal, X-ray density, X-ray diffraction)."], "structure": {"origin_choice": 2, "cell": {"a": 4.61, "c": 11.913}, "sites": [["Ba", "2c", 0.25, 0.25, 0.2594], ["Zn", "2a", 0.75, 0.25, 0], ["Bi", "2b", 0.75, 0.25, 0.5], ["Bi", "2c", 0.25, 0.25, 0.8609]], "relaxed_in": "r²SCAN+rVV10", "before_relaxation": {"source": "a calculated one from the Alexandria database", "space_group": "P4/nmm", "origin_choice": 2, "cell": {"a": 4.692, "c": 12.04}, "sites": [["Ba", "2c", 0.25, 0.25, 0.257], ["Zn", "2a", 0.75, 0.25, 0], ["Bi", "2b", 0.75, 0.25, 0.5], ["Bi", "2c", 0.25, 0.25, 0.8592]]}}, "notes_on_the_results": {"notes": ["The values with spin–orbit coupling rest on a further run, with no atom moved. All the others leave it out. Its states at the Fermi level have no value with spin–orbit coupling, since the further runs, on their own k-points, don't agree well enough with the ground state.", "Another structure of this formula, one from the Materials Project in space group I4/mmm, lies 2 meV per atom below the crystal, which counts as a tie, and has nearly the same volume.", "No moments survive from a start with parallel spins.", "It has no gap, as the valence and conduction bands overlap, by at least 0.22 eV.", "With spin–orbit coupling it has no gap, as the valence and conduction bands overlap by at least 0.12 eV. Without it there is none, as they overlap by at least 0.22 eV. The two overlaps come from different k-points, so a change in them needn't all be the coupling's.", "No value is given for the states at the Fermi level or the Sommerfeld coefficient, since the k-mesh may be too coarse for them."], "on_the_method": {"known_error": "On compounds with a large volume per atom in our tests, it missed measured formation enthalpies by 0.06 eV per atom and volumes by 1.7% on average. Its competing phases and elements may have used any of our builds. Put on one zero, their energies agreed within 0.13 meV per atom in nine of ten, but about one magnetic run in fifty ended in another state."}}, "run_times": {"relaxation_and_ground_state": ["The learned potential PET-MAD, first guess at the structure, which DFT may not use (8 atoms): 18 s on 4 vCPUs (AMD EPYC).", "r²SCAN+rVV10 single point, 4 runs (8 atoms): from 10 s (128 k-points, light settings) to 15 s (128 k-points, spin-polarised, light settings) on 4 vCPUs (AMD EPYC), summing to 50 s.", "r²SCAN+rVV10 relaxation (8 atoms, 144 k-points, 6 steps): 10 s on 16 vCPUs (AMD EPYC).", "r²SCAN+rVV10 single point with band energies, 3 runs (8 atoms, 196 k-points): from 8 s (bands at 63 k-points) to 14 s (bands at 288 k-points) on 16 vCPUs (AMD EPYC), summing to 31 s.", "r²SCAN+rVV10 single point with band energies (8 atoms, 196 k-points, bands at 50 k-points): 16 s on 4 vCPUs (AMD EPYC).", "r²SCAN+rVV10 single point with density of states (8 atoms, 147 k-points, 1,176-point k-mesh for the density of states): 10 s on 16 vCPUs (AMD EPYC).", "r²SCAN+rVV10+SOC single point with density of states (8 atoms, 147 k-points, 1,176-point k-mesh for the density of states): 28 s on 16 vCPUs (AMD EPYC).", "r²SCAN+rVV10+SOC single point with band energies (8 atoms, 147 k-points, bands at 13 k-points): 11 s on 16 vCPUs (AMD EPYC).", "Together these used 30 vCPU-minutes."]}}